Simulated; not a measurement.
{"formula": "C6H6IKO4S", "space_group": "P2_1/c", "property": "band gap", "method": {"name": "HSE06, without phonons or spin–orbit coupling, but for the values that name the coupling", "program": "dft", "known_error": "In our tests on crystals other than halides to which it gave 4 to 6 eV, HSE06 missed 14 measured band gaps by 0.4 eV on average, nearly always too narrow, and 28 edges of absorption by as much, either way."}, "notes": ["The change that spin–orbit coupling makes to the gap is from HSE06 made self-consistent with it.", "HSE06's band edges weren't searched for again with the coupling, so its gap with that may really be narrower.", "Coordinates of k are in the reciprocal axes of the conventional cell."], "caution": "The crystal's structure or ground state is in some doubt; see the notes after the results.", "structure": {"cell": {"a": 13.673, "b": 8.77, "c": 8.052, "beta": 92.24}, "sites": [["K", "4e", 0.0138, 0.1958, 0.459], ["H", "4e", 0.2006, 0.0328, 0.6206], ["H", "4e", 0.1367, 0.5147, 0.2638], ["H", "4e", 0.2209, 0.7123, 0.8995], ["H", "4e", 0.3922, 0.7527, 1.0044], ["H", "4e", 0.4919, 0.0657, 0.1443], ["H", "4e", 0.4723, 0.1131, 0.6258], ["C", "4e", 0.2597, 0.5495, 0.7155], ["C", "4e", 0.2808, 0.6521, 0.8445], ["C", "4e", 0.3364, 0.0284, 0.1431], ["C", "4e", 0.3769, 0.6747, 0.9021], ["C", "4e", 0.4326, 0.0047, 0.2001], ["C", "4e", 0.4526, 0.5965, 0.8298], ["O", "4e", 0.0776, 0.6097, 0.7684], ["O", "4e", 0.1204, 0.1475, 0.1853], ["O", "4e", 0.12, 0.5611, 0.4837], ["O", "4e", 0.1385, 0.513, 0.143], ["S", "4e", 0.1341, 0.5156, 0.658], ["I", "4e", 0.315, 0.1845, 0.9458]], "relaxed_in": "r²SCAN+rVV10", "starting_structure": "a measured one from the Crystallography Open Database"}, "values": {"band_gap_eV": 4.67, "gap_type": "indirect, but nearly direct", "valence_top_at": "zone-boundary point k = (0.5, 0.5, 0)", "conduction_bottom_at": "Γ", "least_direct_gap_eV": 4.68, "least_direct_gap_at": "Γ", "band_gap_with_spin_orbit_eV": 4.56, "least_direct_gap_with_spin_orbit_eV": 4.58}, "ground_state": {"method": "r²SCAN+rVV10", "program": "dft", "energy_above_hull_meV_per_atom": 209, "band_gap_eV": 3.94, "band_gap_with_spin_orbit_eV": 3.83, "magnetic_order": "none"}, "notes_on_the_results": {"notes": ["The remaining notes are on the crystal's structure and ground state.", "Its volume ends 6% smaller than in the measured structure from which it began. The calculation leaves out thermal and zero-point expansion.", "The ground state's band edges weren't searched for again with spin–orbit coupling, so its gap with that may be too wide."]}, "run_times": {"this_property": ["HSE06 single point with band energies, 2 runs (76 atoms): 36 s (8 k-points, bands at 4 k-points) and 42 s (4 k-points, bands at 2 k-points) on 32 vCPUs.", "HSE06+SOC single point with band energies (76 atoms, 4 k-points, bands at 2 k-points): 2.5 min on 32 vCPUs (AMD EPYC).", "Together these used 2.0 vCPU-hours."]}}